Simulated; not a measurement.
{"formula": "MgMn2Se3", "space_group": "Immm", "property": "magnetic ordering temperature, exchange couplings and magnons", "method": {"name": "r²SCAN linear response, with a classical Monte Carlo", "program": "The DFT code and UppASD 6.0.2", "known_error": "On insulators it came within a fifth of the measured ordering temperature for 10 of 16 in our first test, but within a quarter for only 3 of 11 in a second, where it gave 0.5 to 5 times the measured one."}, "notes": ["These values belong to the calculated collinear order, which may well not be the real one, and another order would have others.", "The spins are turned slightly, with all the electrons free to relax, and the energy is mapped on E = −Σ J e·e over pairs of unit vectors, so a positive J favours parallel spins.", "The response is on a k-mesh of 108 points, with 132 empty bands and a smearing of 0.05 eV.", "The model leaves out anisotropy, which can hold a collinear order against a small gain.", "The Curie–Weiss temperature is much rougher than an ordering temperature, and can have the wrong sign where couplings compete.", "A coupling's neighbours are the number of such pairs that an atom of its first site has, on average.", "With the same couplings, quantum spins S would have mean-field and Curie–Weiss temperatures (S + 1)/S times as large as these classical ones.", "For Cr, Mn, Fe and Ni, r²SCAN's couplings are about 1.1 to 1.7 times too strong (judging by Alaei et al., arXiv:2504.15764). Classical spins order too low, which partly hides that in the temperature.", "The remaining notes are on the crystal's structure and ground state.", "A non-collinear magnetic order, of which none was calculated, may be lower.", "r²SCAN can choose the wrong magnetic order, or give one to a crystal that really has none."], "caution": "Some of these results are doubtful; see the notes after them.", "structure": {"cell": {"a": 3.851, "b": 5.444, "c": 11.544}, "sites": [["Mg", "2a", 0, 0, 0], ["Mn", "4i", 0, 0, 0.3334], ["Se", "2d", 0.5, 0, 0.5], ["Se", "4j", 0.5, 0, 0.1676]], "relaxed_in": "r²SCAN", "starting_structure": "a calculated one from the Alexandria database"}, "values": {"neel_temperature_K": null, "mean_field_temperature_K": null, "curie_weiss_temperature_K": -263, "model_keeps_the_order": false, "magnon_bandwidth_meV": null, "mean_spins_with_what_they_induce_μB": {"Mn": 4.87}, "chief_couplings": [{"pair": "Mn–Mn", "distance_Å": 3.85, "neighbours": 7, "spins": "43% opposed", "J_meV": {"from": -2.0, "to": 0.2}}, {"pair": "Mn–Mn", "distance_Å": 5.44, "neighbours": 4, "spins": "opposed", "J_meV": -10.9}, {"pair": "Mn–Mn", "distance_Å": 6.67, "neighbours": 18, "spins": "56% opposed", "J_meV": {"from": -0.48, "to": -0.3}}, {"pair": "Mn–Mn", "distance_Å": 7.7, "neighbours": 3, "spins": "parallel", "J_meV": -1.2}, {"pair": "Mn–Mn", "distance_Å": 7.7, "neighbours": 4, "spins": "parallel", "J_meV": -0.7}, {"pair": "Mn–Mn", "distance_Å": 8.61, "neighbours": 16, "spins": "half opposed", "J_meV": -0.36}]}, "ground_state": {"method": "r²SCAN", "program": "dft", "energy_above_hull_meV_per_atom": 36, "magnetic_order": "antiferromagnetic"}, "notes_on_the_results": {"notes": ["In this calculation it is an insulator.", "All of one atom's couplings add up to: Mn +43.6 meV. In such a sum each counts as positive where it favours this order. The model fades them out between 7 and 14 Å, and each sum is of the faded ones, though the chief couplings are given whole. Pairs that the crystal's symmetry relates have different couplings in this order, which no Heisenberg model on a rigid lattice would give. One cause may be that the order strains the cell, so that the pairs' lengths differ from those listed by up to 0.04 Å. The couplings are therefore averaged, and then add up to: Mn +39.4 meV. In the model, parallel spins lie 54 meV per spin above this order, with the structure held.", "Cooled in UppASD, the model ends in a spiral or canted state, 1.6 meV per spin below this order. That gain is 7.5% of the cooled state's energy. In that state the Mn–Mn pairs at 6.67 Å that are parallel in this order have a mean cosine of +0.27, and the Mn–Mn pairs at 8.61 Å that are parallel in this order have a mean cosine of −0.27. That is for the averaged couplings. With those that were calculated, a small turn lowers this order's energy.", "In a classical Monte Carlo (UppASD) the cooled state orders at 103 K, against 163 K in mean field. Since that state isn't the collinear order that was calculated, neither of its temperatures is given as a value. Couplings from small turns may not hold so far from the calculated order, so they suggest only that turning some spins would lower it.", "The remaining notes are on the crystal's structure and ground state.", "In its magnetic order, a distortion shifts atoms by up to 0.02 Å, which is averaged out in the structure that is given.", "Without a U, the gap in r²SCAN of a compound with moments on an open d shell can be several times too narrow."]}, "run_times": {"this_property": ["r²SCAN single point (12 atoms, 100 k-points, spin-polarised, light settings): 6 s on 16 vCPUs (AMD EPYC).", "r²SCAN single point with exchange couplings (12 atoms, 108 k-points, spin-polarised): 5.8 min on 16 vCPUs (AMD EPYC).", "UppASD, classical Heisenberg Monte Carlo temperature scan with the model's ground state (4 spins and 420 couplings per cell, supercells of some thousands of spins): 36 s on 16 vCPUs (AMD EPYC).", "Together these used 1.7 vCPU-hours."]}}